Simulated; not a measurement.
{"formula": "Zn4In2O7", "space_group": "P6_3/mmc", "property": "lattice thermal conductivity", "of": {"temperature_K": 300}, "method": {"name": "harmonic phonons by finite displacements in r²SCAN", "program": "Our DFT code for the forces and phonopy 4.13 for the interpolation, with our own scripts for the force constants and sums", "known_error": "In our tests of r²SCAN, 11 of 136 crystals with a measured structure had an imaginary mode, and in 7 crystals whose lowest mode was at 20i to 73i cm⁻¹, VASP's lay within 9 cm⁻¹ of it."}, "notes": ["The remaining notes are on the crystal's structure and ground state.", "The gap of an oxide of Zn, Cd, In or tetravalent Sn in r²SCAN is often half the real one."], "caution": "Some of these results are doubtful; see the notes after them.", "structure": {"cell": {"a": 3.388, "c": 33.008}, "sites": [["Zn", "4e", 0, 0, 0.1665], ["Zn", "4f", "1/3", "2/3", 0.0906], ["In", "2a", 0, 0, 0], ["In", "2c", "1/3", "2/3", 0.25], ["O", "2b", 0, 0, 0.25], ["O", "4e", 0, 0, 0.1071], ["O", "4f", "1/3", "2/3", 0.0314], ["O", "4f", "1/3", "2/3", 0.1836]], "relaxed_in": "r²SCAN", "starting_structure": "a calculated one from the Alexandria database"}, "values": {"conductivity_W_per_m_K": null}, "ground_state": {"method": "r²SCAN", "program": "our DFT code", "energy_above_hull_meV_per_atom": 79, "magnetic_order": "none"}, "notes_on_the_results": {"notes": ["No conductivity was calculated, since the Boltzmann equation needs every phonon to be real.", "There are imaginary modes at 2 of the 4 wavevectors that were calculated. The lowest calculated mode is 72i cm⁻¹ at M. It has 81% of its kinetic energy on O and 16% on Zn, and moves the atoms mostly along c. O moves furthest. So the crystal would distort at 0 K, unless zero-point motion prevents it. Heat can make such a structure stable, which harmonic phonons can't show."]}, "run_times": {"this_property": ["Our DFT code, r²SCAN single point (26 atoms, 200 k-points): 34 s on 4 vCPUs (AMD EPYC).", "Our DFT code, r²SCAN single point, 50 runs: from 38 s (26 atoms, 200 k-points) to 2.3 min (52 atoms, 100 k-points) on 16 vCPUs (AMD EPYC), summing to 63 min.", "Our DFT code, r²SCAN DFPT permittivity and Born charges with their ground state (26 atoms, 81 k-points, further k-points of its own for the field's response): 6.8 min on 16 vCPUs (Intel Xeon).", "phonopy, phonon spectrum and thermal properties from given force constants (26 atoms): 6 s on 4 vCPUs (AMD EPYC).", "phonopy, phonon density of states from given force constants (26 atoms): 3 s on 4 vCPUs (AMD EPYC).", "Together these used 19 vCPU-hours."]}}